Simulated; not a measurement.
{"formula": "Ti5Sb3", "space_group": "P6_3/mcm", "property": "magnetic ordering temperature, exchange couplings and magnons", "method": {"name": "r²SCAN linear response, with a classical Monte Carlo", "program": "The DFT code and UppASD 6.0.2"}, "notes": ["The spins are turned slightly, with all the electrons free to relax, and the energy is mapped on E = −Σ J e·e over pairs of unit vectors, so a positive J favours parallel spins.", "The Curie–Weiss temperature is much rougher than an ordering temperature, and can have the wrong sign where couplings compete.", "A coupling's neighbours are the number of such pairs that an atom of its first site has, on average.", "An element's sites are numbered as they come in the structure.", "The values leave out spin–orbit coupling.", "The remaining notes are on the crystal's structure and ground state.", "r²SCAN can give a metal moments that are too large, or that the real one lacks, and can choose the wrong order."], "caution": "Some of these results are doubtful; see the notes after them.", "values": {"curie_temperature_K": 74, "mean_field_temperature_K": 102, "curie_weiss_temperature_K": 102, "model_keeps_the_order": true, "magnon_bandwidth_meV": 184, "spin_wave_stiffness_meV_Å2": 303, "exchange_stiffness_pJ_per_m": 1.4, "mean_spins_with_what_they_induce_μB": {"Ti2": 0.57}, "chief_couplings": [{"pair": "Ti2–Ti2", "distance_Å": 3.41, "neighbours": 4, "J_meV": -0.13}, {"pair": "Ti2–Ti2", "distance_Å": 3.58, "neighbours": 2, "J_meV": 4.1}, {"pair": "Ti2–Ti2", "distance_Å": 4.75, "neighbours": 2, "J_meV": 3.39}, {"pair": "Ti2–Ti2", "distance_Å": 4.95, "neighbours": 2, "J_meV": 5.32}, {"pair": "Ti2–Ti2", "distance_Å": 5.25, "neighbours": 4, "J_meV": 0.4}, {"pair": "Ti2–Ti2", "distance_Å": 5.43, "neighbours": 2, "J_meV": -0.52}, {"pair": "Ti2–Ti2", "distance_Å": 6.5, "neighbours": 4, "J_meV": 0.33}, {"pair": "Ti2–Ti2", "distance_Å": 7.55, "neighbours": 8, "J_meV": 0.26}]}, "structure": {"cell": {"a": 8.042, "c": 5.425}, "sites": [["Ti", "4d", "1/3", "2/3", 0], ["Ti", "6g", 0.2572, 0, 0.25], ["Sb", "6g", 0.6164, 0, 0.25]], "relaxed_in": "r²SCAN", "starting_structure": "a guess, made by putting other elements into another crystal's structure, and relaxing or resizing it with learned potentials"}, "ground_state": {"method": "r²SCAN", "program": "dft", "energy_above_hull_meV_per_atom": 18, "magnetic_order": "ferromagnetic"}, "notes_on_the_results": {"notes": ["In this calculation it is a metal.", "All of one atom's couplings add up to: Ti2 +26.4 meV. The model fades them out between 12 and 24 Å, and each sum is of the faded ones, though the chief couplings are given whole.", "In the model this order is stable against every small turn, so no spiral, canting or other order lies lower.", "Moments this small change their size as they turn, which the model leaves out, so the temperatures may be wrong by a factor of two or more.", "The magnons are from linear spin-wave theory without anisotropy. Their stiffness is the geometric mean of three principal values that run from 230 to 350 meV Å². The higher magnons would be broadened by the electrons' spin flips. The model holds these small moments at a fixed size, so its magnons may be far off.", "The response is on a k-mesh of 324 points, with a smearing of 0.1 eV.", "A metal's distant couplings converge slowly. In our test on 142 metals of up to 16 atoms, by the force theorem, a k-mesh 1.5 times as fine, with the couplings faded out by 36 Å, changed the mean-field temperature by a median 1%. It changed those stiffnesses and magnon speeds that we would give as values by a median 3%, and one in ten by over 14%, and it reversed the order's stability against small turns in 9 of the metals.", "The remaining notes are on the crystal's structure and ground state.", "The crystal lies 18 meV per atom above another structure of this formula, a measured one (COD 1527140) in space group Pnma."]}, "run_times": {"this_property": ["r²SCAN single point (16 atoms, 80 k-points, spin-polarised, light settings): 32 s on 4 vCPUs (Intel Xeon).", "r²SCAN single point with exchange couplings (16 atoms, 324 k-points, spin-polarised): 13 min on 16 vCPUs (Intel Xeon).", "UppASD, classical Heisenberg Monte Carlo temperature scan with the model's ground state and spin waves (6 spins and 3,480 couplings per cell, supercells of some thousands of spins): 6.3 min on 2 vCPUs (AMD EPYC).", "Together these used 3.7 vCPU-hours."]}}